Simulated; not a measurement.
{"formula": "ErVB4", "space_group": "Pbam", "property": "orbital make-up of the electronic states", "method": {"name": "r²SCAN, with Löwdin's projections of the states", "program": "our DFT code", "known_error": "In our tests on 61 crystals, our DFT code and VASP agreed within 0.05 eV on a centre and 1 point on a share nine times in ten, but another choice of orbitals often changes a share by 10 to 60% of itself, and typically moves a centre by 0.1 eV, or by 0.3 for an early metal's d and 0.7 for a metal's p."}, "notes": ["Our DFT code projects the states on free atoms' orbitals, made orthogonal by Löwdin's method, and our own script averages over energy, so counts and shares are approximate.", "A shell's centre is the mean energy of the middle 80% of its filled states, over all its element's atoms, and its marks are the means around their 10% and 90% points. Its count includes its share of the bonds, so a formally empty shell has one too.", "Energies are from the Fermi level, and states are counted down to −17 eV. A shell may have gaps between its marks, so its centre is a mean and needn't be a level. Weight in a distant band can pull a mark far out, and the centre too.", "Densities of states are of both spins, and are converged to about 5%, except beside narrow peaks and in dips. Those at the Fermi level are averaged over about 0.1 eV, so beside a steep edge they take in its tail.", "The rest of the states lies in shells that aren't named, such as most elements' outer s, or in no orbital, as between the atoms. Most metals' empty p shells aren't projected on, so their neighbours' counts and shares take in part of that weight.", "The d shell of Er is wide enough to take in part of the neighbours' states, so its weight in the filled states and at the Fermi level can be too high.", "The remaining notes are on the crystal's structure and ground state.", "Er is calculated as trivalent, with its 4f electrons held in the core, so their moment and levels are left out. Its PAW file is pslibrary's, regenerated with an added f projector that was set by agreement with VASP."], "values": {"filled_shells": {"Er 5d": {"electrons_per_atom": 2.1, "centre_eV": -3.73, "lower_mark_eV": -9.5, "upper_mark_eV": -0.7}, "V 3d": {"electrons_per_atom": 3.8, "centre_eV": -2.27, "lower_mark_eV": -6.5, "upper_mark_eV": -0.5}, "B 2p": {"electrons_per_atom": 2.5, "centre_eV": -4.18, "lower_mark_eV": -9.0, "upper_mark_eV": -1.6}}, "states_at_the_fermi_level_per_eV_per_atom": 0.16, "mean_states_per_eV_per_atom_in_ranges_from_the_fermi_level": {"−1.5 to 0 eV": 0.32, "−0.3 to 0 eV": 0.18, "0 to 0.3 eV": 0.22, "0 to 1.5 eV": 0.27}, "shares_at_the_fermi_level_percent": {"V 3d": 58, "B 2p": 20, "Er 5d": 18, "the rest": 4}, "states_at_the_fermi_level_per_eV_per_atom_of_its_element": {"Er 5d": 0.18, "V 3d": 0.56, "B 2p": 0.05}}, "structure": {"cell": {"a": 5.973, "b": 11.557, "c": 3.407}, "sites": [["Er", "4g", 0.1242, 0.1515, 0], ["V", "4g", 0.1274, 0.417, 0], ["B", "4h", 0.023, 0.6925, 0.5], ["B", "4h", 0.1152, 0.5477, 0.5], ["B", "4h", 0.1353, 0.9677, 0.5], ["B", "4h", 0.2131, 0.8143, 0.5]], "relaxed_in": "r²SCAN", "starting_structure": "a measured one from the Crystallography Open Database"}, "ground_state": {"method": "r²SCAN", "program": "our DFT code", "energy_above_hull_meV_per_atom": 0, "magnetic_order_without_4f_moments": "none"}, "notes_on_the_results": {"notes": ["Within 1.5 eV of the Fermi level the density of states, per eV and atom and averaged over about 0.1 eV, is highest (0.47) at the upper end of that range. Within 1.5 eV of the Fermi level it is lowest (0.067) at +0.70 eV."]}, "run_times": {"this_property": ["Our DFT code, r²SCAN single point with density of states (24 atoms, 180 k-points, 1,254-point k-mesh for the density of states): 55 s on 16 vCPUs (AMD EPYC)."]}}